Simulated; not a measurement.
{"formula": "K3In2I5", "space_group": "C2/m", "property": "effective masses", "method": {"name": "r²SCAN+rVV10 without spin–orbit coupling or phonons, as the bare bands' conductivity masses, averaged over each edge's carriers at 300 K", "program": "The DFT code and BoltzTraP2 26.3.1", "known_error": "In our tests against HSE06 with spin–orbit coupling, r²SCAN's mean masses were 8% off for the electrons of 12 semiconductors and 13% off for the holes of nine, which were mostly too light."}, "notes": ["A carrier's mass is the harmonic mean over directions.", "The distance to the next band is the least at one k-point, among the states within 0.1 eV of the edge.", "Spin–orbit coupling on its heavy atoms can change the masses markedly.", "Coordinates of k are in the reciprocal axes of the conventional cell.", "The remaining notes are on the crystal's structure and ground state.", "The gap of a halide in r²SCAN+rVV10 is typically 25 to 35% too narrow, by our tests."], "values": {"electron_mass_mₑ": 0.68, "electron_masses_by_direction_mₑ": {"along b": 0.31, "at 3° from a": 0.99, "at 3° from the normal to the ab plane": 8.2}, "electron_density_of_states_mass_mₑ": 1.0, "effective_density_of_conduction_states_at_300_K_per_cm3": 2.6e+19, "conduction_bottom_at": "zone-boundary point k = (1, 0, −0.5)", "distance_to_the_next_conduction_band_eV": 0.58, "hole_mass_mₑ": 1.2, "hole_masses_by_direction_mₑ": {"along b": 0.68, "at 19° from a": 1.4, "at 19° from the normal to the ab plane": 2.8}, "hole_density_of_states_mass_mₑ": 1.2, "effective_density_of_valence_states_at_300_K_per_cm3": 3.3e+19, "valence_top_at": "zone-boundary point k = (1, 0, 0)", "distance_to_the_next_valence_band_eV": 0.69}, "structure": {"cell": {"a": 16.338, "b": 4.923, "c": 12.097, "beta": 119.47}, "sites": [["K", "2a", 0, 0, 0], ["K", "4i", 0.1995, 0, 0.7985], ["In", "4i", 0.4002, 0, 0.5984], ["I", "2c", 0, 0, 0.5], ["I", "4i", 0.1994, 0, 0.3007], ["I", "4i", 0.4004, 0, 0.101]], "relaxed_in": "r²SCAN+rVV10", "starting_structure": "a calculated one from the Alexandria database"}, "ground_state": {"method": "r²SCAN+rVV10", "program": "dft", "energy_above_hull_meV_per_atom": 31, "magnetic_order": "none"}, "run_times": {"this_property": ["r²SCAN+rVV10 single point with band energies, 6 runs (10 atoms, 24 k-points): from 5 s (bands at 36 k-points) to 22 s (bands at 253 k-points) on 16 vCPUs, summing to 80 s.", "BoltzTraP2, band interpolation and Boltzmann transport (10 atoms, 3 bands, 778 irreducible k-points): 22 s on 4 vCPUs (AMD EPYC).", "Together these used 23 vCPU-minutes."]}}